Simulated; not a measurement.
{"formula": "Li3Y3VS8", "space_group": "R-3m", "property": "band gap", "method": {"name": "HSE06, without phonons or spin–orbit coupling", "program": "dft", "known_error": "In our tests on 44 magnetic insulators of 3d metals, HSE06 missed the measured gap, mostly an edge of absorption, by 0.7 eV on average, and was usually too wide."}, "notes": ["Whether the gap is direct is judged in the zone of the magnetic cell, which is 4 times as large as the crystal's primitive cell and folds its bands.", "HSE06 can open a false gap in a magnetic chalcogenide, pnictide or intermetallic compound of V, Cr, Fe, Co or Ni that is really a metal, or make a real gap far too wide: in one of our tests three times the measured one.", "The remaining notes are on the crystal's structure and ground state.", "r²SCAN can choose the wrong magnetic order, or give one to a crystal that really has none."], "caution": "The crystal's structure or ground state is in some doubt; see the notes after the results.", "structure": {"cell": {"a": 7.653, "c": 18.374}, "sites": [["Li", "9d", 0.5, 0, 0.5], ["Y", "9e", 0.5, 0, 0], ["V", "3a", 0, 0, 0], ["S", "6c", 0, 0, 0.2488], ["S", "18h", 0.1503, 0.8497, 0.0776]], "relaxed_in": "r²SCAN", "starting_structure": "a calculated one from the Alexandria database"}, "values": {"band_gap_eV": 1.64, "gap_type": "direct", "least_direct_gap_eV": 1.64}, "ground_state": {"method": "r²SCAN", "program": "dft", "energy_above_hull_meV_per_atom": 59, "band_gap_eV": 0.64, "magnetic_order": "antiferromagnetic", "kind_of_order_is_decided_in_this_method": false}, "notes_on_the_results": {"notes": ["The remaining notes are on the crystal's structure and ground state.", "The magnetic order is undecided, since the states that were compared may fill their orbitals differently.", "In its magnetic order, a distortion shifts atoms by up to 0.02 Å, which is averaged out in the structure that is given."]}, "run_times": {"this_property": ["HSE06 single point with band energies (60 atoms, 4 k-points, bands at 6 k-points, spin-polarised): 6.6 min on 32 vCPUs (Intel Xeon)."]}}